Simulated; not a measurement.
{"formula": "CuInS2", "space_group": "I-42d", "property": "lattice thermal conductivity", "of": {"temperature_K": 300}, "method": {"name": "the phonons' Boltzmann equation with three-phonon, four-phonon and isotope scattering, and wave-like tunnelling between branches, on forces from r²SCAN", "program": "The DFT code, phono3py 4.13 and FourPhonon 1.3, with our own scripts for the force constants", "known_error": "In our test of r²SCAN near 300 K on 44 crystals that are bonded in three dimensions, it lay typically 13% above single crystals' measured values and 50% above polycrystals', and one in ten was off by a factor of 2."}, "notes": ["The conductivity is a mean over directions, for the perfect lattice as it is at 0 K, whether or not that survives to this temperature.", "The force constants were fitted to the forces in 140 randomly displaced supercells, with Born charges found by perturbation theory with r²SCAN.", "The strongest bonds set the cubic forces' share, which says little of a loosely held atom.", "The carriers' medians are weighted by the heat that each mode carries, and that of the free path needn't be the product of the other two. These medians follow whichever modes still carry the heat, so more scattering can raise them.", "Branches are counted from the lowest at each wavevector.", "The phonons' mesh has 1,210 wavevectors, and a listed mode's share of the heat is that of all its equivalent wavevectors together. The modes nearest Γ also stand for the longer waves that the mesh misses, so their shares, and those of the lowest frequencies, depend on the mesh. The four-phonon rates are sampled at random, so the lifetime and share of a mode that is scattered mostly that way can be far off.", "Tunnelling between branches is in the conductivity, and is left out of the shares of the heat and of the medians. Tunnelling isn't calculated again for any figure in grains, with one isotope or without four-phonon scattering.", "The grains' walls are taken to scatter every phonon.", "Wavevectors q are in the reciprocal axes of the conventional cell.", "The remaining notes are on the crystal's structure and ground state.", "r²SCAN puts Cu's and Ag's filled d levels too high, so such a compound's gap is typically 0.6 to 1.1 eV too narrow, and can close."], "values": {"conductivity_W_per_m_K": 9.1, "conductivity_by_axis_W_per_m_K": {"a": 8.9, "b": 8.9, "c": 9.6}, "isotopically_pure_conductivity_W_per_m_K": 9.2, "conductivity_in_100_nm_grains_W_per_m_K": 3.7, "lattice_thermal_diffusivity_mm2_per_s": 5.1, "isochoric_heat_capacity_MJ_per_m3_K": 1.79, "heat_carriers": {"median_free_path_nm": 230, "median_speed_km_per_s": 2.4, "median_lifetime_ps": 79, "percent_of_heat_capacity_that_carries_half_the_heat": 0.52}, "frequency_below_which_heat_is_carried_cm-1": {"50%": 36, "90%": 80}, "percent_of_heat_by_frequency_cm-1": {"0 to 20": 14, "20 to 30": 27, "30 to 40": 22, "40 to 50": 14, "50 to 60": 7, "60 to 70": 3, "70 to 80": 2, "80 to 90": 3, "90 to 100": 3, "over 100": 4}, "percent_of_heat_by_branch": {"1": 35, "2": 31, "3": 21, "4": 1, "5": 1, "6": 2, "7 to 24": 10}, "modes_that_carry_the_most_heat": [{"branch": 3, "at": "q = (1/11, 0, 0)", "equivalent_wavevectors": 4, "frequency_cm-1": 24, "speed_km_per_s": 4.4, "lifetime_ps": 220, "percent_of_heat": 6.9}, {"branch": 3, "at": "q = (1/11, 0, 1/5)", "equivalent_wavevectors": 8, "frequency_cm-1": 39, "speed_km_per_s": 4.6, "lifetime_ps": 66, "percent_of_heat": 4.1}, {"branch": 2, "at": "q = (1/11, 0, 0)", "equivalent_wavevectors": 4, "frequency_cm-1": 15, "speed_km_per_s": 2.7, "lifetime_ps": 310, "percent_of_heat": 3.6}, {"branch": 1, "at": "q = (1/11, 0, 0)", "equivalent_wavevectors": 4, "frequency_cm-1": 14, "speed_km_per_s": 2.5, "lifetime_ps": 350, "percent_of_heat": 3.5}, {"branch": 3, "at": "q = (0, 0, 1/5)", "equivalent_wavevectors": 2, "frequency_cm-1": 27, "speed_km_per_s": 4.5, "lifetime_ps": 180, "percent_of_heat": 3.1}, {"branch": 2, "at": "q = (1/11, 0, 1/5)", "equivalent_wavevectors": 8, "frequency_cm-1": 24, "speed_km_per_s": 2.8, "lifetime_ps": 130, "percent_of_heat": 2.9}, {"branch": 3, "at": "q = (1/11, 1/11, 0)", "equivalent_wavevectors": 4, "frequency_cm-1": 37, "speed_km_per_s": 4.5, "lifetime_ps": 96, "percent_of_heat": 2.7}, {"branch": 1, "at": "q = (1/11, 0, 1/5)", "equivalent_wavevectors": 8, "frequency_cm-1": 15, "speed_km_per_s": 1.8, "lifetime_ps": 270, "percent_of_heat": 2.5}], "heat_capacity_weighted_anharmonic_linewidth_percent_of_frequency": 1.8, "cubic_forces_at_classical_thermal_displacements_percent_of_harmonic": 23, "four_phonon_percent_of_heat_carrying_phonons_scattering": 22, "tunnelling_percent_of_conductivity": 1}, "measured": ["Measured: thermal conductivity 0.037 W/(cm K) (chalcopyrite)."], "structure": {"cell": {"a": 5.522, "c": 11.131}, "sites": [["Cu", "4a", 0, 0, 0], ["In", "4b", 0, 0, 0.5], ["S", "8d", 0.2217, 0.25, 0.125]], "relaxed_in": "r²SCAN", "starting_structure": "a measured one from the Crystallography Open Database"}, "ground_state": {"method": "r²SCAN", "program": "dft", "energy_above_hull_meV_per_atom": 0, "magnetic_order": "none"}, "notes_on_the_results": {"notes": ["The conductivity would be 31% higher without four-phonon scattering, and unchanged in the relaxation-time approximation.", "Our own correction for the longest sound waves, which phono3py's mesh samples poorly, gives 15% of the conductivity.", "A separate calculation of its harmonic spectrum, by frozen waves, found no imaginary mode at its own wavevectors."]}, "run_times": {"this_property": ["Drawing of randomly displaced supercells: 1 s on 4 vCPUs (AMD EPYC).", "r²SCAN single point, 144 runs: from 8 s (24 atoms, 32 k-points) to 43 s (32 atoms, 36 k-points) on 16 vCPUs, summing to 48 min.", "r²SCAN DFPT permittivity and Born charges with their ground state (8 atoms, 245 k-points, 245-point k-mesh for the density and further k-points of its own for the field's response): 40 s on 16 vCPUs (AMD EPYC).", "phono3py and FourPhonon, phonon Boltzmann transport with three-phonon scattering and randomly sampled four-phonon processes, after a fit of force constants to given forces (8 atoms, 1,210 three-phonon q-points): 2.1 min on 16 vCPUs (AMD EPYC).", "Together these used 14 vCPU-hours."]}}